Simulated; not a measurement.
{"formula": "Cr(NH3)2F3", "space_group": "C2/m", "property": "refractive index and optical absorption", "method": {"name": "r²SCAN+U+rVV10 by independent particles, moved to HSE06's gap, without excitons, local fields, phonons or spin–orbit coupling", "program": "dft", "known_error": "We have no test on magnets, and in our tests on 54 other crystals with direct gaps over 1.2 eV, it missed the refractive index measured below the gap by 3% on average."}, "notes": ["In a magnet one shift for all transitions is crude, and those within an ion's own shell, which colour many such crystals, are missing. Its magnetic order, with its orbitals, has less symmetry than the given structure, and so adds to any difference between polarisations. Domains, or warmth, would average that part out. Local fields would lower the index and the absorption most for light polarised perpendicular to its chains.", "The onsets share the error of HSE06's gap. In our tests on 44 magnetic insulators of 3d metals, HSE06 missed the measured gap, mostly an edge of absorption, by 0.7 eV on average, and was usually too wide.", "The remaining notes are on the crystal's structure and ground state.", "In our tests on oxides, the gap in r²SCAN with a U missed measured ones by 0.5 eV on average, and was about as often too wide as too narrow.", "r²SCAN+U+rVV10 can choose the wrong magnetic order, or give one to a crystal that really has none."], "structure": {"cell": {"a": 9.836, "b": 3.895, "c": 6.816, "beta": 131.95}, "sites": [["Cr", "2a", 0, 0, 0], ["N", "4i", 0.2819, 0, 0.2866], ["H", "4i", 0.3317, 0, 0.474], ["H", "8j", 0.1613, 0.292, 0.7271], ["F", "2b", 0, 0.5, 0], ["F", "4i", 0.015, 0, 0.738]], "relaxed_in": "r²SCAN+U+rVV10 (U = 1 eV on Cr)", "starting_structure": "a calculated one, made by putting other elements into a structure from the Materials Project or the Crystallography Open Database and relaxing it with the learned potential PET-OMat"}, "values": {"refractive_index_at_long_wavelengths": 1.55, "electronic_permittivity": 2.4, "refractive_index_at_589_nm": 1.56, "refractive_index_at_589_nm_by_polarisation": {"along b": 1.53, "at 20° from c": 1.56, "at 22° from a": 1.59}, "birefringence_at_long_wavelengths": 0.052, "birefringence_at_589_nm": 0.057, "abbe_number": 64, "onset_of_direct_absorption_at_1_per_μm_eV": 6.47, "onset_above_band_gap_eV": 1.15, "onset_of_direct_absorption_at_10_per_μm_eV": 6.92, "direct_absorption_at_589_nm_per_μm": 0, "efficiency_of_an_ideal_solar_cell_0.5_μm_thick_by_direct_absorption_percent": 0.0}, "ground_state": {"method": "r²SCAN+U+rVV10", "program": "dft", "energy_above_hull_meV_per_atom": 3, "magnetic_order": "antiferromagnetic"}, "notes_on_the_results": {"notes": ["Every transition is moved up by 1.80 eV, which makes the least direct gap 5.35 eV, as in HSE06. The band gap in HSE06 is 5.32 eV, and without phonons nothing is absorbed between the two.", "The transition across r²SCAN+U+rVV10's least direct gap is forbidden or nearly so: its Kane energy 2|p|²/m is under 0.01 eV. The first transition at that point whose mean Kane energy is 1 eV or more lies 3.06 eV higher.", "Direct absorption that is under 1 per μm, but can still matter in a thick piece, begins at the least direct gap of 5.35 eV.", "Some polarisation reaches 1 per μm at 6.38 eV, and at 6.83 eV all of them do, a spread of 0.45 eV. The first polarisation lies nearly perpendicular to the bc plane and the last at 24° from c, 88° apart.", "Up to 12 eV, the mean ε₂, smoothed by 0.1 eV, has peaks of 0.77 at 7.1 eV, 2.0 at 8.0 eV, 3.9 at 9.4 eV and 2.4 at 10.7 eV."]}, "run_times": {"this_property": ["HSE06 single point with band energies (24 atoms, 36 k-points, bands at 10 k-points, spin-polarised): 28 s on 16 vCPUs (AMD EPYC).", "r²SCAN+U+rVV10 single point with independent-particle optics (24 atoms, 210 k-points, 114 bands, k·p interpolation between the k-points, spin-polarised): 62 s on 16 vCPUs (AMD EPYC).", "r²SCAN+U+rVV10 single point with independent-particle optics (24 atoms, 210 k-points, 1 k-point for the optics, 45 empty bands, spin-polarised): 71 s on 16 vCPUs (Intel Xeon).", "Together these used 43 vCPU-minutes."]}}